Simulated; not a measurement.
{"series": "A radical breaks one of a surface atom's bonds (the etchant: X; the surface: Si(111), with one X on each top Si atom; the site: 1; the bond: to *Si (a back bond); the atom's end groups: X; the atom's bonds to the solid: 3; the atom that the radical attacks: the reacting one)", "what_changes": "the halogen X", "about": "These values are gathered from the members' own records, and the series may have further members that aren't given here. A pair of members is compared in the methods that have both. The methods disagree on it if two put it in opposite orders, each by more than any stated margin, and it's otherwise too close to tell if one is within that margin. Signs are counted likewise. A percentage is null where the mean size is within the margin. Agreement between methods doesn't show that they're right.", "quantities": [{"quantity": "the reaction energy, in eV", "methods_and_checks": [{"for": ["F", "Cl"], "about": "Plane-wave PAW DFT on slabs in the DFT code, with no zero-point terms. A learned potential proposed the structures, r²SCAN+rVV10 converged them, and any other method is a single point on those. For five abstractions of H from silanes and germane by H or Br atoms in the gas, whose measured activation energies are 0.03 to 0.22 eV, r²SCAN+rVV10 and HSE06-D3(BJ) gave no barrier, and CCSD(T) on r²SCAN+rVV10's paths was 67% too low, so all missed our mark. The highest step of one atom's removal didn't predict the measured activation energies of eight whole etches of Si and SiO₂, and missed our mark. Three of those, all by halogens or their atoms, had a stage for which no path to a stable product was found, and the other five were off by 0.8 eV on average (about 80%). RPBE has no dispersion term, so can put a state that dispersion binds, as it does a large adsorbed molecule, far too high. The methods' agreement is therefore also counted without it."}, {"for": ["Br"], "about": "Plane-wave PAW DFT on slabs in the DFT code, with no zero-point terms. A learned potential proposed the structures, r²SCAN+rVV10 converged them, and any other method is a single point on those. For five abstractions of H from silanes and germane by H or Br atoms in the gas, whose measured activation energies are 0.03 to 0.22 eV, r²SCAN+rVV10 and HSE06-D3(BJ) gave no barrier, and CCSD(T) on r²SCAN+rVV10's paths was 67% too low, so all missed our mark. The highest step of one atom's removal didn't predict the measured activation energies of eight whole etches of Si and SiO₂, and missed our mark. Three of those, all by halogens or their atoms, had a stage for which no path to a stable product was found, and the other five were off by 0.8 eV on average (about 80%). RPBE has no dispersion term, so can put a state that dispersion binds, as it does a large adsorbed molecule, far too high. The methods' agreement is therefore also counted without it. A value “on a cluster” is a hybrid's on the slab, corrected to the named method on a cluster that is cut from it, and so isn't independent of that hybrid's."}], "members": [{"member": "F", "note": "Its own record lists a doubt. A search for the etchant's first reaction there has a record of its own.", "r²SCAN+rVV10": -3.55, "HSE06-D3(BJ)": -3.24, "rev-vdW-DF2": -3.71, "RPBE": -3.11}, {"member": "Cl", "note": "Its own record lists a doubt. One of its states has partly filled levels, and so no true spin state.", "r²SCAN+rVV10": -0.42, "HSE06-D3(BJ)": -0.34, "rev-vdW-DF2": -0.46, "RPBE": 0.41}, {"member": "Br", "note": "Its own record lists a doubt. One of its states has partly filled levels, and so no true spin state.", "r²SCAN+rVV10": 1.42, "CCSD(T) on a cluster": 1.56, "HSE06-D3(BJ)": 1.34, "rev-vdW-DF2": 1.33, "RPBE": 2.26, "ωB97M-V on a cluster": 1.52}], "agreement": {"margin": 0.03, "all methods but RPBE and CCSD(T) on a cluster and ωB97M-V on a cluster": {"on_each_member's_sign": {"agree": 3, "disagree": 0}, "on_each_pair's_order": {"agree": 3, "disagree": 0}}, "all methods": {"on_each_member's_sign": {"agree": 2, "disagree": 1}, "on_each_pair's_order": {"agree": 3, "disagree": 0}}, "HSE06-D3(BJ) against r²SCAN+rVV10": {"on_each_member's_sign": {"agree": 3, "disagree": 0}, "on_each_pair's_order": {"agree": 3, "disagree": 0}, "mean_difference": 0.103, "mean_absolute_difference_as_percent_of_the_mean_size": 8.7, "mean_absolute_difference_in_changes_between_members_as_percent_of_their_mean_size": 7.8}, "rev-vdW-DF2 against r²SCAN+rVV10": {"on_each_member's_sign": {"agree": 3, "disagree": 0}, "on_each_pair's_order": {"agree": 3, "disagree": 0}, "mean_difference": -0.0967, "mean_absolute_difference_as_percent_of_the_mean_size": 5.4, "mean_absolute_difference_in_changes_between_members_as_percent_of_their_mean_size": 2.4}, "RPBE against r²SCAN+rVV10": {"on_each_member's_sign": {"agree": 2, "disagree": 1}, "on_each_pair's_order": {"agree": 3, "disagree": 0}, "mean_difference": 0.703, "mean_absolute_difference_as_percent_of_the_mean_size": 39.1, "mean_absolute_difference_in_changes_between_members_as_percent_of_their_mean_size": 8.0}}}, {"quantity": "the adsorption energy, in eV", "methods_and_checks": [{"for": ["Cl"], "about": "Plane-wave PAW DFT on slabs in the DFT code, with no zero-point terms. A learned potential proposed the structures, r²SCAN+rVV10 converged them, and any other method is a single point on those. For five abstractions of H from silanes and germane by H or Br atoms in the gas, whose measured activation energies are 0.03 to 0.22 eV, r²SCAN+rVV10 and HSE06-D3(BJ) gave no barrier, and CCSD(T) on r²SCAN+rVV10's paths was 67% too low, so all missed our mark. The highest step of one atom's removal didn't predict the measured activation energies of eight whole etches of Si and SiO₂, and missed our mark. Three of those, all by halogens or their atoms, had a stage for which no path to a stable product was found, and the other five were off by 0.8 eV on average (about 80%). RPBE has no dispersion term, so can put a state that dispersion binds, as it does a large adsorbed molecule, far too high. The methods' agreement is therefore also counted without it."}, {"for": ["Br"], "about": "Plane-wave PAW DFT on slabs in the DFT code, with no zero-point terms. A learned potential proposed the structures, r²SCAN+rVV10 converged them, and any other method is a single point on those. For five abstractions of H from silanes and germane by H or Br atoms in the gas, whose measured activation energies are 0.03 to 0.22 eV, r²SCAN+rVV10 and HSE06-D3(BJ) gave no barrier, and CCSD(T) on r²SCAN+rVV10's paths was 67% too low, so all missed our mark. The highest step of one atom's removal didn't predict the measured activation energies of eight whole etches of Si and SiO₂, and missed our mark. Three of those, all by halogens or their atoms, had a stage for which no path to a stable product was found, and the other five were off by 0.8 eV on average (about 80%). RPBE has no dispersion term, so can put a state that dispersion binds, as it does a large adsorbed molecule, far too high. The methods' agreement is therefore also counted without it. A value “on a cluster” is a hybrid's on the slab, corrected to the named method on a cluster that is cut from it, and so isn't independent of that hybrid's."}], "members": [{"member": "Cl", "note": "Its own record lists a doubt. One of its states has partly filled levels, and so no true spin state.", "r²SCAN+rVV10": -0.27, "HSE06-D3(BJ)": -0.18, "rev-vdW-DF2": -0.4, "RPBE": -0.16}, {"member": "Br", "note": "Its own record lists a doubt. One of its states has partly filled levels, and so no true spin state.", "r²SCAN+rVV10": -0.4, "CCSD(T) on a cluster": -0.28, "HSE06-D3(BJ)": -0.33, "rev-vdW-DF2": -0.51, "RPBE": -0.17, "ωB97M-V on a cluster": -0.29}], "agreement": {"margin": 0.03, "all methods but RPBE and CCSD(T) on a cluster and ωB97M-V on a cluster": {"on_each_member's_sign": {"agree": 2, "disagree": 0}, "on_each_pair's_order": {"agree": 1, "disagree": 0}}, "all methods": {"on_each_member's_sign": {"agree": 2, "disagree": 0}, "on_each_pair's_order": {"agree": 0, "disagree": 0, "too_close_to_tell": 1}}, "HSE06-D3(BJ) against r²SCAN+rVV10": {"on_each_member's_sign": {"agree": 2, "disagree": 0}, "on_each_pair's_order": {"agree": 1, "disagree": 0}, "mean_difference": 0.08, "mean_absolute_difference_as_percent_of_the_mean_size": 23.9, "mean_absolute_difference_in_changes_between_members_as_percent_of_their_mean_size": 15.4}, "rev-vdW-DF2 against r²SCAN+rVV10": {"on_each_member's_sign": {"agree": 2, "disagree": 0}, "on_each_pair's_order": {"agree": 1, "disagree": 0}, "mean_difference": -0.12, "mean_absolute_difference_as_percent_of_the_mean_size": 35.8, "mean_absolute_difference_in_changes_between_members_as_percent_of_their_mean_size": 15.4}, "RPBE against r²SCAN+rVV10": {"on_each_member's_sign": {"agree": 2, "disagree": 0}, "on_each_pair's_order": {"agree": 0, "disagree": 0, "too_close_to_tell": 1}, "mean_difference": 0.17, "mean_absolute_difference_as_percent_of_the_mean_size": 50.7, "mean_absolute_difference_in_changes_between_members_as_percent_of_their_mean_size": 92.3}}}]}